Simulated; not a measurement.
{"formula": "CuHg2NiF8", "space_group": "P-1", "property": "band gap", "method": {"name": "HSE06, without phonons or spin–orbit coupling, but for the values that name the coupling", "program": "dft", "known_error": "In our tests on 44 magnetic insulators of 3d metals, HSE06 missed the measured gap, mostly an edge of absorption, by 0.7 eV on average, and was usually too wide."}, "notes": ["Whether the gap is direct is judged in the zone of the magnetic cell, which is twice as large as the crystal's primitive cell and folds its bands.", "Excitations within a partly filled d shell can absorb light far below this gap.", "That is with the moments along c, and is only an estimate, since a magnet's band edges may be other states in the two methods.", "The remaining notes are on the crystal's structure and ground state.", "r²SCAN+U can choose the wrong magnetic order, or give one to a crystal that really has none."], "structure": {"cell": {"a": 4.395, "b": 5.182, "c": 6.953, "alpha": 85.9, "beta": 89.45, "gamma": 86.06}, "sites": [["Cu", "1a", 0, 0, 0], ["Hg", "2i", 0.4105, 0.5197, 0.7411], ["Ni", "1b", 0, 0, 0.5], ["F", "2i", 0.1072, 0.2882, 0.3001], ["F", "2i", 0.1405, 0.1389, 0.7578], ["F", "2i", 0.3321, 0.7464, 0.0122], ["F", "2i", 0.369, 0.7745, 0.4637]], "relaxed_in": "r²SCAN+U (U = 2.4 eV on Ni)", "starting_structure": "a calculated one from the Alexandria database"}, "values": {"band_gap_eV": 3.18, "gap_type": "direct", "least_direct_gap_eV": 3.18, "band_gap_with_spin_orbit_eV": 3.13, "sizes_of_the_largest_moments_within_atomic_spheres_μB": {"Ni": 1.75, "Cu": 0.81}}, "ground_state": {"method": "r²SCAN+U", "program": "dft", "energy_above_hull_meV_per_atom": 53, "band_gap_eV": 1.95, "band_gap_with_spin_orbit_eV": 1.9, "magnetic_order": "antiferromagnetic"}, "notes_on_the_results": {"notes": ["The gap with spin–orbit coupling is HSE06's, less the 0.05 eV that the coupling takes from the gap in r²SCAN+U on this structure."]}, "run_times": {"this_property": ["HSE06 single point with band energies (24 atoms, 24 k-points, bands at 6 k-points, spin-polarised): 2.8 min on 16 vCPUs (Intel Xeon)."]}}